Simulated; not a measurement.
{"formula": "Mg2Pt2Al", "space_group": "C2/c", "property": "optical response and colour of a metal", "method": {"name": "r²SCAN", "program": "dft", "known_error": "In our tests on 21 metals, its reflectance near 633 nm missed the measured one by 4 percentage points in the median, but by 19 to 28 in copper, TiN and AuAl₂, and in an earlier test by 38 in VN."}, "notes": ["The spectrum is that of independent particles, without local fields or spin–orbit coupling. The free electrons' damping isn't calculated, but taken as 0.1 eV. The transitions between bands are smeared by 0.1 eV, and their lifetimes, which would smooth peaks and dips, are left out.", "A reflectance is a flat surface's at normal incidence, and the colour is that of its mirror reflection in daylight. They and ε are means over polarisations. The film is free-standing and has that mean ε, and the sunlight is AM1.5G. The sphere is far smaller than the wavelength, and a value for a range is a mean over photon energy.", "The lowest plasmon is taken as the first energy at which ε₁ rises through zero with an ε₂ under 2, or under 5 if that zero is sharp. The strongest peak of energy loss can lie far higher. Over 8 eV ε₁ often grazes zero, so the plasmon can be many eV wide, and another zero could have counted. Its energy hasn't been tested against measurement."], "values": {"unscreened_plasma_energy_of_free_electrons_eV": 3.92, "least_unscreened_plasma_energy_over_polarisations_eV": 3.15, "polarisation_of_plasmon_and_onset": "in the direction in which the crystal conducts best", "lowest_plasmon_eV": 14.11, "interband_onset_eV": null, "reflectance_percent": {"450 nm": 47, "550 nm": 58, "633 nm": 58, "650 nm": 58}, "permittivity_at_633_nm": {"ε1": -4.5, "ε2": 15}, "interband_ε2": {"0.5 eV": 78, "0.75 eV": 71, "1 eV": 47, "1.25 eV": 28, "1.5 eV": 19, "2 eV": 15, "3 eV": 9.8, "5 eV": 5.5}, "plasmonic_quality_−ε1/ε2_at_633_nm": 0.3, "colour_CIELAB": {"L*": 80, "a*": -2, "b*": 9, "C*": 10}, "sunlight_absorbed_by_an_opaque_piece_percent": 37, "daylight_through_a_10_nm_film_percent": 32, "width_of_hyperbolic_range_eV": 0.0, "absorption_of_a_small_sphere_in_water_um2_per_um3": {"400 to 700 nm": 21, "700 to 1350 nm": 5.5}, "mean_interband_ε2_from_800_to_2500_nm": 47}, "structure": {"cell": {"a": 9.633, "b": 5.135, "c": 7.357, "beta": 104.35}, "sites": [["Mg", "8f", 0.1543, 0.144, 0.1525], ["Pt", "8f", 0.1292, 0.358, 0.5053], ["Al", "4e", 0, 0.6433, 0.25]], "relaxed_in": "r²SCAN", "starting_structure": "a calculated one from the Alexandria database"}, "ground_state": {"method": "r²SCAN", "program": "dft", "energy_above_hull_meV_per_atom": 50, "magnetic_order": "none"}, "notes_on_the_results": {"notes": ["The free electrons' plasma energy is 3.92 eV (5.1 along c, 3.2 perpendicular to the bc plane and 3.2 along b). The plasmon is given for light polarised in the direction in which the crystal conducts best. That polarisation's ε₁ first rises through zero at 8.91 eV, but with an ε₂ of 2.2 that is too damped to count as a plasmon. With such a loss a zero counts only if its width is under a fifth of its energy, and this one's width is more than that energy. The lowest zero that is sharp, or has little loss, is the plasmon at 14.11 eV.", "For light polarised in the direction in which the crystal conducts best, the ε₂ of the transitions between bands is already over 1 at 0.3 eV, the lowest energy that is looked at, so no onset is given. A clear window, in which it stays under 1 just above the plasmon, is looked for only where the plasmon lies under 5 eV.", "At 633 nm, by axis, ε is −13 + 15i at 6° from c, −6.7 + 14i along b and 6.7 + 15i nearly perpendicular to the bc plane. Depending on the polarisation, the reflectance runs from 44 to 70%, a contrast of 26 points.", "The absorption of a small sphere of it in water has no strong, clear peak between 0.5 and 5 eV, but rises to 87 μm² per μm³ by 5 eV. The sphere's plasmon needs ε₁ near −3.5 and a small ε₂.", "From 2.53 eV to 3.73 eV, ε₁ is negative for one polarisation and positive for another, and that is the widest of several such stretches. But to count as hyperbolic it has to be larger in size than ε₂ in both, and no such range is 0.05 eV wide. Within that stretch it comes nearest at 3.00 eV, where ε is −5.5 + 8.3i nearly perpendicular to the ab plane and 3.6 + 11i at 4° from a."]}, "run_times": {"this_property": ["r²SCAN single point with independent-particle optics (10 atoms, 384 k-points, 192-point k-mesh for the optics, 133 bands, k·p interpolation between the k-points): 66 s on 16 vCPUs (Intel Xeon)."]}}